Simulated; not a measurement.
{"conductor": "Ru (hcp)", "grain_boundary": "asymmetric 70° boundary (10 -6 -4 1)/(8 -6 -2 -9)", "guest": "O", "series": ["One O atom in each repeat of the asymmetric 70° boundary (10 -6 -4 1)/(8 -6 -2 -9) of Ru (hcp)"], "method_of_the_energies": "Plane-wave PAW DFT in our DFT code, at 0 K, without vibrations or spin–orbit coupling. The periodic cell has 238 atoms, and two boundaries about 16 Å apart, which an inversion makes alike. r²SCAN relaxed its atoms (to 0.015 eV/Å, on a coarser mesh, and without the program's test for saddles) and its third vector. The energies are single points on a mesh of 20 k-points in the whole zone, in a single layer along the normal, with a Gaussian smearing of 0.15 eV extrapolated to none, and with the search for lower electronic states on. Those in PBEsol and RPBE are on r²SCAN's structures, scaled evenly to each method's own bulk volume. The plane waves fade out smoothly around 540 eV in r²SCAN, 510 eV in PBEsol and 510 eV in RPBE. The segregation energy is the cost of moving the guest to the boundary from the perfect crystal, so a negative one favours the boundary. In the perfect crystal the guest has the lowest of 3 forms that r²SCAN relaxed, in holes that a learned potential proposed or in an atom's place. That cell is fixed, and has 144 sites and 66 k-points. Any of the host's atoms that are gained or lost count at the bulk's energy. The clean boundary has the same cutoffs and k-points.", "method_of_the_resistance": "Landauer transmission at zero bias between two semi-infinite perfect crystals, from plane-wave PAW DFT in our DFT code, in r²SCAN, PBEsol and LAK (the meta-GGA of Lebeda, Aschebrock and Kümmel), all on one structure. The junction's potential comes from a slab of 344 atoms, with about 15 Å or more of each crystal, k-points that span 38 Å or more, a Gaussian smearing of 0.1 eV and no search for lower electronic states. Each crystal's potential comes from a bulk run of its own. The plane waves fade out smoothly around 540 eV in r²SCAN, 510 eV in PBEsol and 570 eV in LAK. The conductance per area, G, is averaged over the electrons' energies at 300 K, with the atoms at rest, and is summed over 52 inequivalent k-points in r²SCAN, on a fixed mesh of 10×10. With G₁ and G₂ the perfect crystals' ballistic conductances, the specific resistance is 1/G − (1/G₁ + 1/G₂)/2, a formula that takes the arriving electrons' directions to be randomised. 1 fΩ m² is 10⁻¹⁵ Ω m². The junction is one boundary of the periodic cell, cut midway to the next on each side, and not relaxed again. The program's second, refined self-consistent run was left out.", "structure_found_by": "The clean boundary is the lowest that r²SCAN relaxed after a search on learned potentials. The learned potential PET-MAD relaxed one O atom in each of 152 of the boundary's holes, which gave 137 unlike sites that lie within 4 Å of its plane and beside a disturbed atom. This series takes that potential's three lowest, and others spread evenly over its ranks. This one was number 26 from the lowest, and r²SCAN relaxed it, with no annealing. The guests repeat with the cell.", "tests": "For three lone O and C atoms at such boundaries in Ru and Cu, finer meshes at the boundary changed the segregation energy by at most 0.025 eV (2.5%). A finer sum over k-points, with 15 Å of each crystal in place of 11, changed the added resistance by at most 3% of itself. Thicker grains weren't tested with a guest. Without one, grains about 1.7 times as thick changed the resistance by 7% in MoSi2, by 4% in Cu and by under 2% in seven other conductors. On 15 ordered grain boundaries in 11 conductors, 25 Å of each crystal in the slab changed the resistance by at most 0.5%. As a second code, SIESTA with TBtrans repeated 21 of our smaller general boundaries and faults in PBEsol, on the same structures and by the same formula. Of those, 9 had guests, and all were drawn at random. Our DFT code's whole resistance differed from SIESTA's by a median 0.9%, and by at most 19%.", "lab_check": "We found no usable measurement of what a known amount of an impurity adds to a boundary's resistance. On elemental metals' clean boundaries this method missed its lab check, as in earlier studies, since real polycrystals resisted up to several times as much. These energies haven't been compared with measurements.", "geometry": {"chosen": "At random, from the boundaries with unlike planes on the two sides that fit a small periodic cell, are turned by over 15° and lie over 10° from a symmetric one. It stands for a general boundary, but isn't a draw from a real film's.", "lower grain": {"plane": "(10 -6 -4 1)", "along_x": "[0 -1 1 -2]"}, "upper grain": {"plane": "(8 -6 -2 -9)", "along_x": "[-2 -5 7 0]"}, "disorientation_deg": 70, "that_smallest_equivalent_rotation's_axis_from_the_boundary's_normal_deg": 36, "largest_strain_of_either_grain_in_the_plane_percent": 0.14, "r²SCAN_lattice_constants_A": [2.704, 2.704, 4.262]}, "guests_per_nm2": 0.99, "segregation_energy_eV": {"r²SCAN": -1.96, "PBEsol": -1.93, "RPBE": -1.8}, "resistance": {"r²SCAN": {"specific_resistance_fOhm_m2": 0.868, "conductance_per_fOhm_m2": 0.6659, "perfect_crystal's_ballistic_conductance_per_fOhm_m2": {"lower grain": 1.48, "upper grain": 1.69}, "percent_of_channels_reflected": {"lower grain": 55.1, "upper grain": 60.5}, "percent_that_must_reflect_for_want_of_a_channel_at_the_same_wavevector_of_this_cell": {"lower grain": 0.0, "upper grain": 12.0}, "change_in_the_resistance_on_every_other_k_point_percent": 1.1}, "PBEsol": {"specific_resistance_fOhm_m2": 0.87, "conductance_per_fOhm_m2": 0.6639, "perfect_crystal's_ballistic_conductance_per_fOhm_m2": {"lower grain": 1.48, "upper grain": 1.68}, "percent_of_channels_reflected": {"lower grain": 55.0, "upper grain": 60.5}, "percent_that_must_reflect_for_want_of_a_channel_at_the_same_wavevector_of_this_cell": {"lower grain": 0.0, "upper grain": 13.0}, "change_in_the_resistance_on_every_other_k_point_percent": 0.8}, "LAK": {"specific_resistance_fOhm_m2": 0.876, "conductance_per_fOhm_m2": 0.6626, "perfect_crystal's_ballistic_conductance_per_fOhm_m2": {"lower grain": 1.48, "upper grain": 1.69}, "percent_of_channels_reflected": {"lower grain": 55.4, "upper grain": 60.7}, "percent_that_must_reflect_for_want_of_a_channel_at_the_same_wavevector_of_this_cell": {"lower grain": 0.0, "upper grain": 12.0}, "change_in_the_resistance_on_every_other_k_point_percent": 0.9}}, "its_range_across_methods_as_percent_of_their_mean": 0.9, "resistivity_that_one_such_boundary_across_a_line_every_10_nm_would_add_uOhm_cm": {"r²SCAN": 8.68, "PBEsol": 8.7, "LAK": 8.76}, "the_clean_boundary": {"r²SCAN_energy_J_m2": 2.21, "specific_resistance_fOhm_m2": {"r²SCAN": 0.76, "PBEsol": 0.763, "LAK": 0.765}}, "added_resistance": {"fOhm_m2": {"r²SCAN": 0.108, "PBEsol": 0.107, "LAK": 0.111}, "as_percent_of_the_clean": {"r²SCAN": 14.3, "PBEsol": 14.0, "LAK": 14.5}, "agreement": "Every method has the resistance rise.", "fOhm_m2_on_every_other_k_point": {"r²SCAN": 0.115, "PBEsol": 0.114, "LAK": 0.116}}, "the_boundary": {"about": "In r²SCAN, against the perfect crystal with as many atoms. An atom is disturbed if its dozen or so nearest neighbours lie, as a root mean square, over 0.26 Å from their places on either side. Those counts, the distances and the holes are of the host's atoms alone. A guest's neighbours reach to 1.25 times its shortest bond to another element, allowing for the atoms' sizes.", "guests": [{"height_over_the_boundary's_plane_A": -1.2, "neighbours_A": [["Ru", 1.98], ["Ru", 2.04], ["Ru", 2.05], ["Ru", 2.1]], "Voronoi_volume_A3": 11.4, "Bader_charge_e": -0.99}], "the_guest_in_the_bulk": {"sort": "an added atom", "neighbours_A": [["Ru", 1.88], ["Ru", 1.91], ["Ru", 1.91], ["Ru", 1.91]], "Voronoi_volume_A3": 9.9, "Bader_charge_e": -0.98}, "farthest_that_a_host_atom_moved_A": 1.44, "with_the_guests": {"repeat's_area_A2": 100.7, "excess_volume_A3_per_A2": 0.38, "disturbed_atoms_per_nm2": 41.7, "thickness_of_their_layer_A": 7.0, "change_in_pairs_within_3.24_A_per_nm2": {"Ru–Ru": -20.8}, "shortest_distances_A": {"Ru–Ru": {"here": 2.4, "in_the_bulk": 2.64}}, "roomiest_hole's_distance_to_its_atoms_A": {"here": 2.24, "in_the_bulk": 1.89}}, "clean": {"repeat's_area_A2": 100.7, "excess_volume_A3_per_A2": 0.29, "disturbed_atoms_per_nm2": 38.7, "thickness_of_their_layer_A": 6.9, "change_in_pairs_within_3.24_A_per_nm2": {"Ru–Ru": -16.9}, "shortest_distances_A": {"Ru–Ru": {"here": 2.39, "in_the_bulk": 2.64}}, "roomiest_hole's_distance_to_its_atoms_A": {"here": 2.11, "in_the_bulk": 1.89}}}, "structure": {"repeat_in_the_plane_A": [[9.7382, 0.0, 0.0], [4.1066, 10.3436, 0.0]], "lower_crystal": {"fills_the_heights_below_A": -0.134, "vectors_A": [[-9.7382, 0.0, 0.0], [-4.1066, -10.3436, 0.0], [-3.7427, -2.0334, 0.2681]], "atoms_A": [["Ru", 5.054, 1.687, -1.586], ["Ru", 3.558, 0.169, -0.022]]}, "atoms_between_A": [["Ru", 3.564, 0.169, -0.024], ["Ru", 10.281, 10.174, 0.024], ["Ru", 3.915, 8.488, 0.275], ["Ru", 6.545, 8.143, 0.311], ["Ru", 9.912, 6.45, 0.55], ["Ru", 2.805, 6.107, 0.572], ["Ru", 6.177, 4.419, 0.777], ["Ru", 8.793, 4.066, 0.817], ["Ru", 2.443, 2.381, 1.049], ["Ru", 5.063, 2.039, 1.082], ["Ru", 8.419, 0.349, 1.307], ["Ru", 1.317, 0.014, 1.356], ["Ru", 8.785, 8.663, 1.61], ["Ru", 11.407, 8.331, 1.642], ["Ru", 5.054, 6.62, 1.85], ["Ru", 7.655, 6.283, 1.915], ["Ru", 11.054, 4.563, 2.114], ["Ru", 3.935, 4.245, 2.143], ["Ru", 9.93, 2.197, 2.418], ["Ru", 7.303, 2.556, 2.43], ["Ru", 3.546, 0.511, 2.674], ["Ru", 6.173, 0.175, 2.71], ["Ru", 3.908, 8.849, 2.908], ["Ru", 6.493, 8.502, 2.974], ["Ru", 9.937, 6.765, 3.137], ["Ru", 2.828, 6.467, 3.184], ["Ru", 6.207, 4.757, 3.474], ["Ru", 8.832, 4.407, 3.503], ["Ru", 5.042, 2.408, 3.746], ["Ru", 2.426, 2.723, 3.753], ["Ru", 8.374, 0.7, 3.924], ["Ru", 1.301, 0.365, 4.028], ["Ru", 8.803, 9.007, 4.215], ["Ru", 11.453, 8.654, 4.356], ["Ru", 7.613, 6.663, 4.52], ["Ru", 5.016, 7.065, 4.618], ["Ru", 3.985, 4.635, 4.711], ["Ru", 11.082, 4.952, 4.861], ["Ru", 9.938, 2.546, 5.016], ["Ru", 7.26, 2.958, 5.147], ["Ru", 3.502, 0.791, 5.39], ["O", 11.01, 6.972, 5.427], ["Ru", 6.146, 0.542, 5.433], ["Ru", 6.916, 8.666, 5.99], ["Ru", 8.713, 5.003, 6.027], ["Ru", 6.067, 5.215, 6.241], ["Ru", 4.861, 2.788, 6.256], ["Ru", 9.312, 7.686, 6.326], ["Ru", 8.645, 0.163, 6.339], ["Ru", 4.279, 8.23, 6.589], ["Ru", 2.215, 2.821, 6.627], ["Ru", 1.327, 0.226, 6.656], ["Ru", 3.364, 5.106, 7.066], ["Ru", 11.692, 7.408, 7.235], ["Ru", 9.272, 2.44, 7.358], ["Ru", 10.597, 4.858, 7.574], ["Ru", 6.729, 1.919, 7.666], ["Ru", 10.98, 9.676, 7.801], ["Ru", 7.472, 6.84, 7.905], ["Ru", 7.729, 4.29, 8.159], ["Ru", 3.976, 1.539, 8.208], ["Ru", 8.521, 9.262, 8.239], ["Ru", 4.894, 6.516, 8.542], ["Ru", 5.217, 3.881, 8.575], ["Ru", 5.902, 8.9, 8.624], ["Ru", 1.407, 1.287, 8.841], ["Ru", 2.577, 3.565, 9.126], ["Ru", 11.977, 6.131, 9.248], ["Ru", 8.58, 0.828, 9.308], ["Ru", 13.029, 8.533, 9.318], ["Ru", 9.28, 5.83, 9.63], ["Ru", 9.704, 3.225, 9.722], ["Ru", 5.905, 0.441, 9.844], ["Ru", 10.42, 8.194, 9.858], ["Ru", 6.663, 5.456, 10.161], ["Ru", 7.059, 2.806, 10.214], ["Ru", 7.776, 7.846, 10.365], ["Ru", 3.284, 0.093, 10.401], ["Ru", 4.09, 5.095, 10.678], ["Ru", 4.437, 2.443, 10.717], ["Ru", 4.8, 10.079, 10.888], ["Ru", 5.186, 7.484, 10.955], ["Ru", 11.189, 4.714, 11.268], ["Ru", 1.83, 2.103, 11.302], ["Ru", 11.911, 9.69, 11.452], ["Ru", 12.312, 7.108, 11.55], ["Ru", 8.564, 4.352, 11.755], ["Ru", 8.931, 1.705, 11.786], ["Ru", 9.283, 9.331, 11.986], ["Ru", 9.673, 6.727, 12.057], ["Ru", 5.946, 3.965, 12.297], ["Ru", 6.312, 1.344, 12.327], ["Ru", 6.678, 8.964, 12.522], ["Ru", 7.059, 6.365, 12.6], ["Ru", 3.326, 3.608, 12.829], ["Ru", 3.697, 0.988, 12.863], ["Ru", 4.065, 8.61, 13.084], ["Ru", 4.441, 5.994, 13.13], ["Ru", 10.422, 3.234, 13.367], ["Ru", 1.069, 0.622, 13.393], ["Ru", 11.168, 8.236, 13.622], ["Ru", 11.553, 5.618, 13.682], ["Ru", 7.807, 2.871, 13.891], ["Ru", 8.19, 0.248, 13.93], ["Ru", 8.553, 7.863, 14.152], ["Ru", 8.93, 5.251, 14.201], ["Ru", 5.191, 2.504, 14.429], ["Ru", 9.672, 10.23, 14.464], ["Ru", 5.932, 7.494, 14.69], ["Ru", 6.31, 4.883, 14.737], ["Ru", 2.569, 2.136, 14.959], ["Ru", 7.049, 9.865, 15.0], ["Ru", 3.312, 7.129, 15.231], ["Ru", 3.69, 4.513, 15.276], ["Ru", 9.684, 1.766, 15.5], ["Ru", 4.43, 9.497, 15.542], ["Ru", 10.425, 6.762, 15.769], ["Ru", 10.804, 4.145, 15.813], ["Ru", 7.063, 1.4, 16.035], ["Ru", 11.547, 9.127, 16.077]], "upper_crystal": {"fills_the_heights_above_A": 16.189, "vectors_A": [[-9.7382, 0.0, 0.0], [-4.1066, -10.3436, 0.0], [0.7426, 4.988, 0.2679]], "atoms_A": [["Ru", 7.805, 6.389, 16.301], ["Ru", 8.183, 3.773, 16.345]]}}, "run_times": ["relaxations of the guest in the boundary's holes, on the learned potential PET-MAD (238 atoms): 637 s on 32 vCPUs (AMD EPYC).", "r²SCAN relaxation of the boundary with its guest, in our DFT code (238 atoms): 21 s on one H200.", "r²SCAN single points of the grains' perfect crystals, in our DFT code, 2 runs (2 atoms): 10 to 12 s each on one H200.", "r²SCAN relaxation of the clean boundary, in our DFT code (236 atoms): 16 s on one H200.", "relaxations of the guest in the perfect crystal's holes, on the learned potential PET-MAD (145 atoms): 95 s on 16 vCPUs (Intel Xeon).", "r²SCAN relaxation of the guest in the perfect crystal, in our DFT code, 3 runs (144 to 145 atoms): 184 to 344 s each on 16 vCPUs (AMD EPYC).", "r²SCAN single point of the perfect supercell, in our DFT code (144 atoms): 56 s on 16 vCPUs (AMD EPYC).", "r²SCAN single point of the guest in the perfect crystal, in our DFT code (145 atoms): 90 s on one H200.", "r²SCAN single point of the perfect supercell, in our DFT code (144 atoms): 72 s on one H200.", "PBEsol relaxation of the bulk, in our DFT code (2 atoms): 8 s on 16 vCPUs (AMD EPYC).", "PBEsol single point of the guest in the perfect crystal, in our DFT code (145 atoms): 56 s on one H200.", "PBEsol single point of the perfect supercell, in our DFT code (144 atoms): 40 s on one H200.", "RPBE relaxation of the bulk, in our DFT code (2 atoms): 9 s on 16 vCPUs (AMD EPYC).", "RPBE single point of the guest in the perfect crystal, in our DFT code (145 atoms): 57 s on one H200.", "RPBE single point of the perfect supercell, in our DFT code (144 atoms): 44 s on one H200.", "r²SCAN single point of the bicrystal with its guests, in our DFT code (238 atoms): 91 s on one H200.", "PBEsol single point of the bicrystal with its guests, in our DFT code (238 atoms): 56 s on one H100.", "PBEsol single points of the grains' perfect crystals, in our DFT code (2 atoms): 13 s on one H200.", "RPBE single point of the bicrystal with its guests, in our DFT code (238 atoms): 56 s on one H200.", "RPBE single points of the grains' perfect crystals, in our DFT code (2 atoms): 9 s on one H200.", "r²SCAN single point of the bicrystal, in our DFT code (236 atoms): 90 s on one H200.", "PBEsol single point of the bicrystal, in our DFT code (236 atoms): 50 s on one H200.", "RPBE single point of the bicrystal, in our DFT code (236 atoms): 46 s on one H200.", "r²SCAN transmission in our DFT code, 2 runs (343 to 344 atoms): 297 to 316 s each on one H200.", "PBEsol transmission in our DFT code (344 atoms): 308 s on one H100.", "LAK transmission in our DFT code (344 atoms): 401 s on one H100.", "PBEsol transmission in our DFT code (343 atoms): 279 s on one H200.", "LAK transmission in our DFT code (343 atoms): 324 s on one H200.", "r²SCAN relaxation of the boundary with its guests taken out again, in our DFT code (236 atoms): 29 s on one H100."]}